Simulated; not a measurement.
{"formula": "SrNb6O16", "space_group": "Amm2", "property": "thermal expansion", "method": {"name": "harmonic phonons by finite displacements in r²SCAN", "program": "Our DFT code for the forces and phonopy 4.13 for the interpolation, with our own scripts for the force constants and sums", "known_error": "In our tests of r²SCAN, 11 of 136 crystals with a measured structure had an imaginary mode, and in 7 crystals whose lowest mode was at 20i to 73i cm⁻¹, VASP's lay within 9 cm⁻¹ of it."}, "notes": ["The remaining notes are on the crystal's structure and ground state.", "The gap in r²SCAN is typically 20 to 30% too narrow, by our tests."], "caution": "Some of these results are doubtful; see the notes after them.", "values": {"mean_linear_expansion_at_300_K_1e-6_per_K": null}, "structure": {"cell": {"a": 3.862, "b": 10.36, "c": 14.839}, "sites": [["Sr", "2a", 0, 0, -0.0004], ["Nb", "2b", 0.5, 0, 0.1915], ["Nb", "2b", 0.5, 0, 0.4052], ["Nb", "4e", 0.5, 0.1817, 0.8369], ["Nb", "4e", 0.5, 0.1869, 0.5837], ["O", "2a", 0, 0, 0.1748], ["O", "2a", 0, 0, 0.396], ["O", "2b", 0.5, 0, 0.5417], ["O", "2b", 0.5, 0, 0.8864], ["O", "4d", 0, 0.1716, 0.8601], ["O", "4d", 0, 0.1861, 0.5863], ["O", "4e", 0.5, 0.1242, 0.288], ["O", "4e", 0.5, 0.1277, 0.0845], ["O", "4e", 0.5, 0.1483, 0.7145], ["O", "4e", 0.5, 0.1926, 0.4452]], "relaxed_in": "r²SCAN", "starting_structure": "a calculated one from the Materials Project"}, "ground_state": {"method": "r²SCAN", "program": "our DFT code", "energy_above_hull_meV_per_atom": 19, "magnetic_order": "none"}, "notes_on_the_results": {"notes": ["No expansion was calculated, since the quasi-harmonic approximation needs every phonon to be real.", "There are imaginary modes at 4 of the 8 wavevectors that were calculated. The lowest calculated mode is 203i cm⁻¹ at Γ. It has 51% of its kinetic energy on O and 48% on Nb, and moves the atoms mostly along a. O moves furthest. So the crystal would distort at 0 K, unless zero-point motion prevents it. Heat can make such a structure stable, which harmonic phonons can't show."]}, "run_times": {"this_property": ["Our DFT code, r²SCAN single point (23 atoms, 128 k-points): 47 s on 4 vCPUs (AMD EPYC).", "Our DFT code, r²SCAN single point, 274 runs: from 14 s (23 atoms, 128 k-points) to 2.5 min (92 atoms, 32 k-points) on 16 vCPUs (AMD EPYC), summing to 4.5 h.", "Our DFT code, r²SCAN DFPT permittivity and Born charges with their ground state (23 atoms, 63 k-points, further k-points of its own for the field's response): 26 s on 16 vCPUs (AMD EPYC).", "phonopy, phonon spectrum and thermal properties from given force constants (23 atoms): 13 s on 4 vCPUs (Intel Xeon).", "phonopy, phonon density of states from given force constants (23 atoms): 4 s on 4 vCPUs (Intel Xeon).", "Together these used 73 vCPU-hours."]}}